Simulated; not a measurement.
{"formula": "Rb6Au5Cl", "space_group": "C2/m", "property": "orbital make-up of the electronic states", "method": {"name": "r²SCAN, with Löwdin's projections of the states", "program": "our DFT code", "known_error": "In our tests on 61 crystals, our DFT code and VASP agreed within 0.05 eV on a centre and 1 point on a share nine times in ten, but another choice of orbitals often changes a share by 10 to 60% of itself, and typically moves a centre by 0.1 eV, or by 0.3 for an early metal's d and 0.7 for a metal's p."}, "notes": ["Our DFT code projects the states on free atoms' orbitals, made orthogonal by Löwdin's method, and our own script averages over energy, so counts and shares are approximate.", "A shell's centre is the mean energy of the middle 80% of its filled states, over all its element's atoms, and its marks are the means around their 10% and 90% points. Its count includes its share of the bonds, so a formally empty shell has one too.", "Energies are from the valence-band top, and states are counted down to −12 eV, or −17 for Rb 4p and Cl 3p. A shell may have gaps between its marks, so its centre is a mean and needn't be a level. Weight in a distant band can pull a mark far out, and the centre too.", "The shares of the highest filled and the lowest empty state are means over any states that are degenerate with them. Those within 0.3 eV can differ, since a flatter band nearby can outweigh that state.", "These states are calculated without spin–orbit coupling, which would split Au 5d and Rb 4p.", "The remaining notes are on the crystal's structure and ground state.", "In an intermetallic compound, boride, carbide or silicide of a transition metal, the gap in r²SCAN can be too wide as well as too narrow."], "caution": "Some of these results are doubtful; see the notes after them.", "structure": {"cell": {"a": 8.461, "b": 14.631, "c": 8.441, "beta": 109.47}, "sites": [["Rb", "4i", 0.2601, 0, 0.7456], ["Rb", "8j", 0.2421, 0.3389, 0.7435], ["Au", "2a", 0, 0, 0], ["Au", "4g", 0, 0.329, 0], ["Au", "4h", 0, 0.1661, 0.5], ["Cl", "2d", 0, 0.5, 0.5]], "relaxed_in": "r²SCAN", "starting_structure": "a calculated one from the Alexandria database"}, "values": {"filled_shells": {"Rb 4p": {"electrons_per_atom": 6.0, "centre_eV": -10.0, "lower_mark_eV": -10.1, "upper_mark_eV": -9.9}, "Au 5d": {"electrons_per_atom": 10.0, "centre_eV": -1.18, "lower_mark_eV": -1.3, "upper_mark_eV": -1.1}, "Cl 3p": {"electrons_per_atom": 5.8, "centre_eV": -1.96, "lower_mark_eV": -2.0, "upper_mark_eV": -1.8}}, "shares_within_0.3_eV_of_the_valence_band_top_percent": {"Au 5d": 3, "the rest": 97}, "shares_within_0.3_eV_of_the_conduction_band_bottom_percent": {"Cl 3p": 1, "the rest": 98}, "shares_of_the_highest_filled_state_percent": {"Au 5d": 4, "the rest": 96}, "shares_of_the_lowest_empty_state_percent": {"Cl 3p": 2, "the rest": 97}}, "ground_state": {"method": "r²SCAN", "program": "our DFT code", "energy_above_hull_meV_per_atom": 69, "magnetic_order": "none"}, "notes_on_the_results": {"notes": ["The highest energy at which Rb 4p holds most of the states is −9.88 eV, and the next band begins 7.80 eV above that.", "The rest of the states lies in shells that aren't named, such as most elements' outer s, or in no orbital, as between the atoms. At the valence-band top and conduction-band bottom it is so large that the named shells are a poor description. Most metals' empty p shells aren't projected on, so their neighbours' counts and shares take in part of that weight."]}, "run_times": {"this_property": ["Our DFT code, r²SCAN single point with density of states (12 atoms, 4×4×4 k-mesh, 448-point k-mesh for the density of states): 42 s on 16 vCPUs (Intel Xeon)."]}}